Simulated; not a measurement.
{"formula": "ZnB12O14(OH)10", "space_group": "P2_1/c", "property": "relaxed structure and ground state", "method": {"name": "optB86b-vdW", "program": "VASP 6.6.1", "in_general": "The crystal is relaxed with density functional theory in VASP, a plane-wave PAW code, using optB86b-vdW, a nonlocal van der Waals functional, with spin. DFT starts from a learned potential's guess (PET-MAD or PET-OMat) where that lies near the starting structure, and from the starting structure too where the guess goes far. A few collinear magnetic orders are tried wherever a moment survives, and the relaxation keeps the starting symmetry unless such an order lowers it. All this is at 0 K, for perfectly ordered crystals, without zero-point energy, spin–orbit coupling or a Hubbard U. VASP gives the energies, forces and stresses, and our own optimiser moves the atoms and the cell, with the stress corrected for the finite cutoff."}, "values": {"volume_Å3_per_atom": 8.89, "density_g_per_cm3": 2.34, "formation_energy_eV_per_atom": -2.019, "band_gap_eV": 5.83, "least_direct_gap_eV": 5.83, "magnetic_order": "none"}, "structure": {"cell": {"a": 11.499, "b": 8.576, "c": 8.681, "beta": 102.61}, "sites": [["Zn", "2a", 0, 0, 0], ["H", "4e", 0.1833, 0.1166, 0.348], ["H", "4e", 0.2108, 0.6411, 0.5053], ["H", "4e", 0.2619, 0.5927, 0.0651], ["H", "4e", 0.3236, 0.223, 0.7042], ["H", "4e", 0.4096, 0.0957, 0.931], ["B", "4e", 0.0202, 0.247, 0.7509], ["B", "4e", 0.0856, 0.5186, 0.2033], ["B", "4e", 0.1466, 0.2031, 0.5561], ["B", "4e", 0.2823, 0.0416, 0.1386], ["B", "4e", 0.3486, 0.6015, 0.8941], ["B", "4e", 0.4737, 0.5973, 0.7071], ["O", "4e", 0.0103, 0.0775, 0.7674], ["O", "4e", 0.0494, 0.2137, 0.0996], ["O", "4e", 0.084, 0.6764, 0.222], ["O", "4e", 0.1308, 0.2021, 0.3806], ["O", "4e", 0.1597, 0.456, 0.1147], ["O", "4e", 0.1871, 0.5339, 0.5232], ["O", "4e", 0.2654, 0.216, 0.1184], ["O", "4e", 0.2741, 0.0051, 0.3023], ["O", "4e", 0.3251, 0.6556, 0.0328], ["O", "4e", 0.3986, 0.0028, 0.1096], ["O", "4e", 0.4198, 0.1399, 0.8286], ["O", "4e", 0.4489, 0.8458, 0.346]], "relaxed_in": "optB86b-vdW", "starting_structure": "a measured one from the Crystallography Open Database", "before_relaxation": {"space_group": "P2_1/c", "cell": {"a": 11.562, "b": 8.581, "c": 8.677, "beta": 102.61}, "sites": [["Zn", "2a", 0, 0, 0], ["H", "4e", 0.1726, 0.133, 0.361], ["H", "4e", 0.201, 0.619, 0.493], ["H", "4e", 0.2822, 0.594, 0.0649], ["H", "4e", 0.3103, 0.233, 0.683], ["H", "4e", 0.4172, 0.1012, 0.911], ["B", "4e", 0.0218, 0.2497, 0.7535], ["B", "4e", 0.0848, 0.5156, 0.2047], ["B", "4e", 0.147, 0.2046, 0.5599], ["B", "4e", 0.2821, 0.0395, 0.1416], ["B", "4e", 0.3512, 0.5973, 0.8976], ["B", "4e", 0.4724, 0.596, 0.7087], ["O", "4e", 0.0118, 0.0806, 0.7706], ["O", "4e", 0.0515, 0.2113, 0.1034], ["O", "4e", 0.0814, 0.6727, 0.2213], ["O", "4e", 0.1302, 0.2005, 0.3848], ["O", "4e", 0.1601, 0.4531, 0.1195], ["O", "4e", 0.1858, 0.5353, 0.5293], ["O", "4e", 0.2643, 0.2136, 0.1195], ["O", "4e", 0.2756, 0.0048, 0.3054], ["O", "4e", 0.3314, 0.6498, 0.037], ["O", "4e", 0.3965, 0.0004, 0.111], ["O", "4e", 0.4225, 0.1394, 0.8262], ["O", "4e", 0.4498, 0.8497, 0.3487]]}}, "measured": ["The calculation began from the structure of COD 1562654 (Yang et al., Journal of Solid State Chemistry, 2013, doi:10.1016/j.jssc.2013.02.017)."], "notes_on_the_results": {"notes": ["Relaxed ZnB₁₂O₁₄(OH)₁₀: space group P2_1/c, 94 atoms in the primitive cell, 8.89 Å³ per atom, 2.34 g/cm³", "Neighbours: Zn has 6 O (2 at 2.05, 2 at 2.14 and 2 at 2.15 Å) [ZnO₆ octahedron, angles 83 to 97°]. H1 and H4 have 1 O at 1.03 Å, and face 1 O at 1.53 to 1.54 Å (O–H···O 173 to 175°). H2 has 1 O at 0.98 Å, and faces 1 O at 2.17 Å (O–H···O 157°). H3 and H5 have 1 O at 0.99 to 1.00 Å, and face 1 O at 1.77 to 1.78 Å (O–H···O 172 to 175°). B1, B3 and B4 have 4 O at 1.43 to 1.57 Å. B2, B5 and B6 have 3 O at 1.36 to 1.40 Å. O1 and O2 have 2 B at 1.40 to 1.47 Å (118 to 119° apart) and 1 Zn at 2.05 to 2.15 Å. O3, O5, O8, O10 and O12 have 2 B at 1.36 to 1.48 Å (119 to 122° apart). O4 and O7 have 1 H at 1.03 Å and 2 B at 1.49 to 1.57 Å (B–O–B 125 to 129°). O6 has 1 H at 0.98 Å, 1 B at 1.46 Å and 1 Zn at 2.14 Å (B–O–Zn 126°). O9 and O11 have 1 H at 0.99 to 1.00 Å and 1 B at 1.37 to 1.38 Å.", "The strongest bonds, judged by their lengths, form layers, and the shortest contact between those is H–O at 1.54 Å. Between atoms other than H it is O–O at 2.57 Å.", "DFT ends in this structure both from the starting structure and from a learned potential's guess.", "Formation energy: −2.019 eV per atom, from hcp Zn (space group P6_3/mmc), H₂ molecules, α-rhombohedral B (space group R-3m) and O₂ molecules.", "Magnetism: no moments survive from a start with parallel spins.", "Band gap (optB86b-vdW): 5.83 eV, direct, at Γ. The valence bands are as high at the zone-boundary point k = (0.5, 0, 0), to within 0.01 eV. Here k is in the reciprocal axes of the conventional cell."]}, "run_times": {"this_calculation": ["The learned potential PET-MAD, first guess at the structure, which DFT may not use (94 atoms): 59 s on 4 vCPUs (AMD EPYC).", "VASP, optB86b-vdW single point, 2 runs (94 atoms, 8 k-points, spin-polarised, light settings): 8.0 to 10 min each on 32 vCPUs (AMD EPYC).", "The learned potential PET-OMat, finite-difference Hessian to precondition DFT's relaxation, 3 runs (94 atoms): 41 to 46 s each on 4 vCPUs (AMD EPYC), summing to 2.2 min.", "VASP, optB86b-vdW relaxation, 3 runs (94 atoms): from 40 min (30 k-points, 3 steps) to 61 min (8 k-points, 10 steps) on 32 vCPUs (AMD EPYC), summing to 2.7 h.", "VASP, optB86b-vdW single point with band energies (94 atoms, 12 k-points, bands at 59 k-points): 38 min on 32 vCPUs (AMD EPYC).", "Together these used 115 vCPU-hours."]}}